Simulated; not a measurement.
{"formula": "Y2Rh4Zn2B", "space_group": "I4/mmm", "property": "Bader charges", "method": {"name": "r²SCAN, with Bader's analysis of the density", "program": "our DFT code", "known_error": "In our tests on over 100 crystals, our DFT code's and VASP's mean charges of an element differed by 0.01 e in the median, and by about 0.3 e at most, in perchlorates, where our DFT code's match a calculation with all the electrons."}, "notes": ["A Bader charge is not an oxidation state: in a salt it's usually smaller, and in an alloy it also counts how the atoms share the space.", "Our own script averages the atoms' charges, and gives any maximum of the density on a bond between two like atoms of a non-metal or metalloid to those atoms.", "Electrons between the atoms, as in an electride, count as an atom's unless the density has a maximum there."], "values": {"mean_charges_e": {"Y": 1.71, "Rh": -0.89, "Zn": 0.15, "B": -0.15}, "mean_basin_volumes_Å3": {"Y": 13.3, "Rh": 19.4, "Zn": 13.5, "B": 8.1}}, "structure": {"cell": {"a": 6.026, "c": 7.689}, "sites": [["Y", "4d", 0, 0.5, 0.25], ["Rh", "8h", 0.2456, 0.2456, 0], ["Zn", "4e", 0, 0, 0.2989], ["B", "2a", 0, 0, 0]], "relaxed_in": "r²SCAN", "starting_structure": "a calculated one from the Alexandria database"}, "ground_state": {"method": "r²SCAN", "program": "our DFT code", "energy_above_hull_meV_per_atom": 37, "magnetic_order": "none"}, "run_times": {"this_property": ["Our DFT code, r²SCAN single point with Bader charges (9 atoms, 9×9×9 k-mesh): 18 s on 4 vCPUs (AMD EPYC)."]}}